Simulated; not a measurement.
{"series": "added Cl, on bare Ge(100), with buckled dimers (p(2×2))", "what_changes": "the coverage", "about": "These values are gathered from the members' own records, and the series may have further members that aren't given here. A pair of members is compared in the methods that have both. The methods disagree on it if two put it in opposite orders, each by more than any stated margin, and it's otherwise too close to tell if one is within that margin. Signs are counted likewise. A percentage is null where the mean size is within the margin. Agreement between methods doesn't show that they're right.", "quantities": [{"quantity": "the mean energy of 1/2 Cl₂(g) → Cl(surface), in eV", "methods_and_checks": ["r²SCAN+rVV10, on the lowest structures that a search on learned potentials and DFT's relaxations found. A mean or a change counts from the starting surface. RPBE, rev-vdW-DF2 and HSE06 are single points on the r²SCAN+rVV10 structures and lattice, and of those only rev-vdW-DF2 has dispersion. The cell keeps the untreated lattice, so a modified layer can be strained. Energies have no zero-point, thermal or spin–orbit terms, and none is a barrier. Against measurements, r²SCAN+rVV10 overbound atoms on metals by a mean 12% of their bonds (28% for halogens), where RPBE erred by 5%, and its shifts of levels were off by 38%. Both missed our marks. No binding energy was checked on a semiconductor."], "members": [{"member": "1.6 per nm², or 1/4 for each (1×1) cell of the unreconstructed face", "note": "The added atoms lie on the surface, and break none of its back bonds.", "r²SCAN+rVV10": -2.27, "RPBE": -1.83, "rev-vdW-DF2": -2.02, "HSE06": -2.1}, {"member": "3.1 per nm², or 1/2 for each (1×1) cell of the unreconstructed face", "note": "The added atoms lie on the surface, and break none of its back bonds.", "r²SCAN+rVV10": -2.26, "RPBE": -1.8, "rev-vdW-DF2": -2.0, "HSE06": -2.08}, {"member": "4.7 per nm², or 3/4 for each (1×1) cell of the unreconstructed face", "note": "The added atoms lie on the surface, and break none of its back bonds.", "r²SCAN+rVV10": -2.25, "RPBE": -1.77, "rev-vdW-DF2": -1.98, "HSE06": -2.06}, {"member": "6.3 per nm², or 1 for each (1×1) cell of the unreconstructed face", "note": "The added atoms lie on the surface, and break none of its back bonds. Its own record lists a doubt.", "r²SCAN+rVV10": -2.24, "RPBE": -1.74, "rev-vdW-DF2": -1.96, "HSE06": -2.05}, {"member": "7.8 per nm², or 5/4 for each (1×1) cell of the unreconstructed face", "note": "Back bonds broken in the cell: 3. Added atoms that lie beneath a neighbour: 0. Atoms other than H, N, O, S and halogens that lie over 1.2 Å from the starting places that they best match: 1 Ge (up to 4.7 Å; 1 lifted by over 1.5 Å, and at most 2.9). New bonds among the surface's own atoms: 1 Ge–Ge.", "r²SCAN+rVV10": -1.98, "RPBE": -1.5, "rev-vdW-DF2": -1.76, "HSE06": -1.77}, {"member": "9.4 per nm², or 3/2 for each (1×1) cell of the unreconstructed face", "note": "Back bonds broken in the cell: 6. Added atoms that lie beneath a neighbour: 0. Atoms other than H, N, O, S and halogens that lie over 1.2 Å from the starting places that they best match: 3 Ge (up to 5.6 Å; 1 lifted by over 1.5 Å, and at most 2.0). New bonds among the surface's own atoms: 4 Ge–Ge.", "r²SCAN+rVV10": -1.92, "RPBE": -1.38, "rev-vdW-DF2": -1.69, "HSE06": -1.67}, {"member": "12.5 per nm², or 2 for each (1×1) cell of the unreconstructed face", "note": "Back bonds broken in the cell: 8. Added atoms that lie beneath a neighbour: 0. Atoms other than H, N, O, S and halogens that lie over 1.2 Å from the starting places that they best match: 4 Ge (up to 3.7 Å; 4 lifted by over 1.5 Å, and at most 2.9). New bonds among the surface's own atoms: 4 Ge–Ge. Its own record lists a doubt.", "r²SCAN+rVV10": -1.8, "RPBE": -1.33, "rev-vdW-DF2": -1.61, "HSE06": -1.58}], "agreement": {"margin": 0.03, "all methods": {"on_each_member's_sign": {"agree": 7, "disagree": 0}, "on_each_pair's_order": {"agree": 15, "disagree": 0, "too_close_to_tell": 6}}, "RPBE against r²SCAN+rVV10": {"on_each_member's_sign": {"agree": 7, "disagree": 0}, "on_each_pair's_order": {"agree": 15, "disagree": 0, "too_close_to_tell": 6}, "mean_difference": 0.481, "mean_absolute_difference_as_percent_of_the_mean_size": 22.9, "mean_absolute_difference_in_changes_between_members_as_percent_of_their_mean_size": 16.5}, "rev-vdW-DF2 against r²SCAN+rVV10": {"on_each_member's_sign": {"agree": 7, "disagree": 0}, "on_each_pair's_order": {"agree": 15, "disagree": 0, "too_close_to_tell": 6}, "mean_difference": 0.243, "mean_absolute_difference_as_percent_of_the_mean_size": 11.5, "mean_absolute_difference_in_changes_between_members_as_percent_of_their_mean_size": 16.9}, "HSE06 against r²SCAN+rVV10": {"on_each_member's_sign": {"agree": 7, "disagree": 0}, "on_each_pair's_order": {"agree": 15, "disagree": 0, "too_close_to_tell": 6}, "mean_difference": 0.201, "mean_absolute_difference_as_percent_of_the_mean_size": 9.6, "mean_absolute_difference_in_changes_between_members_as_percent_of_their_mean_size": 14.4}}}, {"quantity": "the rise of the vacuum level over the slab's inside, in eV", "methods_and_checks": [{"for": ["1.6 per nm², or 1/4 for each (1×1) cell of the unreconstructed face", "3.1 per nm², or 1/2 for each (1×1) cell of the unreconstructed face", "4.7 per nm², or 3/4 for each (1×1) cell of the unreconstructed face", "6.3 per nm², or 1 for each (1×1) cell of the unreconstructed face"], "about": "r²SCAN+rVV10, on the lowest structures that a search on learned potentials and DFT's relaxations found. A mean or a change counts from the starting surface. RPBE, rev-vdW-DF2 and HSE06 are single points on the r²SCAN+rVV10 structures and lattice, and of those only rev-vdW-DF2 has dispersion. The cell keeps the untreated lattice, so a modified layer can be strained. Energies have no zero-point, thermal or spin–orbit terms, and none is a barrier. Against measurements, r²SCAN+rVV10 overbound atoms on metals by a mean 12% of their bonds (28% for halogens), where RPBE erred by 5%, and its shifts of levels were off by 38%. Both missed our marks. No binding energy was checked on a semiconductor."}, {"for": ["7.8 per nm², or 5/4 for each (1×1) cell of the unreconstructed face", "9.4 per nm², or 3/2 for each (1×1) cell of the unreconstructed face", "12.5 per nm², or 2 for each (1×1) cell of the unreconstructed face"], "about": "r²SCAN+rVV10, on the lowest structures that a search on learned potentials and DFT's relaxations found. A mean or a change counts from the starting surface. RPBE, rev-vdW-DF2 and HSE06 are single points on the r²SCAN+rVV10 structures and lattice, and of those only rev-vdW-DF2 has dispersion. The cell keeps the untreated lattice, so a modified layer can be strained. Energies have no zero-point, thermal or spin–orbit terms, and none is a barrier. Against measurements, r²SCAN+rVV10 overbound atoms on metals by a mean 12% of their bonds (28% for halogens), where RPBE erred by 5%, and its shifts of levels were off by 38%. Both missed our marks. No binding energy was checked on a semiconductor. A rebuilt layer's shift of levels depends on the structure that its search ended in, which all the methods share. In 76 such layers a second search moved it by a mean 22% (0.24 eV) in r²SCAN+rVV10, and by up to 2 eV, with a change of sign. It moved 78 plain overlayers' shifts by a mean 4%, and seven of those by 0.05 to 0.5 eV."}], "members": [{"member": "1.6 per nm², or 1/4 for each (1×1) cell of the unreconstructed face", "r²SCAN+rVV10": 0.51, "RPBE": 0.53, "rev-vdW-DF2": 0.53, "HSE06": 0.55}, {"member": "3.1 per nm², or 1/2 for each (1×1) cell of the unreconstructed face", "r²SCAN+rVV10": 0.88, "RPBE": 0.91, "rev-vdW-DF2": 0.9, "HSE06": 0.96}, {"member": "4.7 per nm², or 3/4 for each (1×1) cell of the unreconstructed face", "r²SCAN+rVV10": 1.17, "RPBE": 1.21, "rev-vdW-DF2": 1.2, "HSE06": 1.28}, {"member": "6.3 per nm², or 1 for each (1×1) cell of the unreconstructed face", "note": "Its own record lists a doubt.", "r²SCAN+rVV10": 1.38, "RPBE": 1.42, "rev-vdW-DF2": 1.42, "HSE06": 1.52}, {"member": "7.8 per nm², or 5/4 for each (1×1) cell of the unreconstructed face", "r²SCAN+rVV10": 1.38, "RPBE": 1.4, "rev-vdW-DF2": 1.41, "HSE06": 1.49}, {"member": "9.4 per nm², or 3/2 for each (1×1) cell of the unreconstructed face", "r²SCAN+rVV10": 1.46, "RPBE": 1.49, "rev-vdW-DF2": 1.51, "HSE06": 1.6}, {"member": "12.5 per nm², or 2 for each (1×1) cell of the unreconstructed face", "note": "Its own record lists a doubt.", "r²SCAN+rVV10": 1.54, "RPBE": 1.57, "rev-vdW-DF2": 1.58, "HSE06": 1.69}], "agreement": {"margin": 0.03, "all methods": {"on_each_member's_sign": {"agree": 7, "disagree": 0}, "on_each_pair's_order": {"agree": 20, "disagree": 0, "too_close_to_tell": 1}}, "RPBE against r²SCAN+rVV10": {"on_each_member's_sign": {"agree": 7, "disagree": 0}, "on_each_pair's_order": {"agree": 20, "disagree": 0, "too_close_to_tell": 1}, "mean_difference": 0.03, "mean_absolute_difference_as_percent_of_the_mean_size": 2.5, "mean_absolute_difference_in_changes_between_members_as_percent_of_their_mean_size": 2.2}, "rev-vdW-DF2 against r²SCAN+rVV10": {"on_each_member's_sign": {"agree": 7, "disagree": 0}, "on_each_pair's_order": {"agree": 20, "disagree": 0, "too_close_to_tell": 1}, "mean_difference": 0.0329, "mean_absolute_difference_as_percent_of_the_mean_size": 2.8, "mean_absolute_difference_in_changes_between_members_as_percent_of_their_mean_size": 3.1}, "HSE06 against r²SCAN+rVV10": {"on_each_member's_sign": {"agree": 7, "disagree": 0}, "on_each_pair's_order": {"agree": 20, "disagree": 0, "too_close_to_tell": 1}, "mean_difference": 0.11, "mean_absolute_difference_as_percent_of_the_mean_size": 9.3, "mean_absolute_difference_in_changes_between_members_as_percent_of_their_mean_size": 10.8}}}, {"quantity": "the energy to take off GeCl(g), in eV", "methods_and_checks": ["r²SCAN+rVV10. Each value is one local removal from the lowest structure that a search found, with ligands from within 5 Å. What stays behind was only relaxed, so a value is an upper bound, and can jump by several eV between members with the atom that was within reach and how well its hole heals. All the methods share those structures, so their agreement doesn't make such a jump a trend in etching. None has been checked against a measurement. RPBE, rev-vdW-DF2 and HSE06 are single points on the r²SCAN+rVV10 structures and lattice, and of those only rev-vdW-DF2 has dispersion. The cell keeps the untreated lattice, so a modified layer can be strained. Energies have no zero-point, thermal or spin–orbit terms, and none is a barrier."], "members": [{"member": "1.6 per nm², or 1/4 for each (1×1) cell of the unreconstructed face", "note": "Bonds cut: 3 Ge–Ge. It had 1 of its 1 ligand already. Its own record lists a doubt.", "r²SCAN+rVV10": 4.48, "RPBE": 3.22, "rev-vdW-DF2": 3.72, "HSE06": 4.28}, {"member": "3.1 per nm², or 1/2 for each (1×1) cell of the unreconstructed face", "note": "Bonds cut: 3 Ge–Ge. It had 1 of its 1 ligand already.", "r²SCAN+rVV10": 4.58, "RPBE": 3.27, "rev-vdW-DF2": 3.74, "HSE06": 4.41}, {"member": "4.7 per nm², or 3/4 for each (1×1) cell of the unreconstructed face", "note": "Bonds cut: 3 Ge–Ge. It had 1 of its 1 ligand already.", "r²SCAN+rVV10": 4.67, "RPBE": 3.39, "rev-vdW-DF2": 3.92, "HSE06": 4.49}, {"member": "6.3 per nm², or 1 for each (1×1) cell of the unreconstructed face", "note": "Bonds cut: 3 Ge–Ge. It had 1 of its 1 ligand already. With the rest in its lowest known form it would be 4.51 eV in r²SCAN+rVV10. Its own record lists a doubt.", "r²SCAN+rVV10": 4.74, "RPBE": 3.3, "rev-vdW-DF2": 3.93, "HSE06": 4.5}], "agreement": {"margin": 0.03, "all methods": {"on_each_member's_sign": {"agree": 4, "disagree": 0}, "on_each_pair's_order": {"agree": 3, "disagree": 1, "too_close_to_tell": 2}}, "RPBE against r²SCAN+rVV10": {"on_each_member's_sign": {"agree": 4, "disagree": 0}, "on_each_pair's_order": {"agree": 4, "disagree": 1, "too_close_to_tell": 1}, "mean_difference": -1.32, "mean_absolute_difference_as_percent_of_the_mean_size": 28.6, "mean_absolute_difference_in_changes_between_members_as_percent_of_their_mean_size": 65.5}, "rev-vdW-DF2 against r²SCAN+rVV10": {"on_each_member's_sign": {"agree": 4, "disagree": 0}, "on_each_pair's_order": {"agree": 4, "disagree": 0, "too_close_to_tell": 2}, "mean_difference": -0.79, "mean_absolute_difference_as_percent_of_the_mean_size": 17.1, "mean_absolute_difference_in_changes_between_members_as_percent_of_their_mean_size": 36.8}, "HSE06 against r²SCAN+rVV10": {"on_each_member's_sign": {"agree": 4, "disagree": 0}, "on_each_pair's_order": {"agree": 5, "disagree": 0, "too_close_to_tell": 1}, "mean_difference": -0.198, "mean_absolute_difference_as_percent_of_the_mean_size": 4.3, "mean_absolute_difference_in_changes_between_members_as_percent_of_their_mean_size": 26.4}}}, {"quantity": "the energy to take off GeCl₂(g), in eV", "methods_and_checks": ["r²SCAN+rVV10. Each value is one local removal from the lowest structure that a search found, with ligands from within 5 Å. What stays behind was only relaxed, so a value is an upper bound, and can jump by several eV between members with the atom that was within reach and how well its hole heals. All the methods share those structures, so their agreement doesn't make such a jump a trend in etching. None has been checked against a measurement. RPBE, rev-vdW-DF2 and HSE06 are single points on the r²SCAN+rVV10 structures and lattice, and of those only rev-vdW-DF2 has dispersion. The cell keeps the untreated lattice, so a modified layer can be strained. Energies have no zero-point, thermal or spin–orbit terms, and none is a barrier."], "members": [{"member": "1.6 per nm², or 1/4 for each (1×1) cell of the unreconstructed face", "note": "Bonds cut: 3 Ge–Ge and 1 Ge–Cl. It had 1 of its 2 ligands, and took 1 from other atoms.", "r²SCAN+rVV10": 3.84, "RPBE": 2.21, "rev-vdW-DF2": 2.89, "HSE06": 3.48}, {"member": "3.1 per nm², or 1/2 for each (1×1) cell of the unreconstructed face", "note": "Bonds cut: 3 Ge–Ge and 1 Ge–Cl. It had 1 of its 2 ligands, and took 1 from other atoms.", "r²SCAN+rVV10": 3.68, "RPBE": 2.06, "rev-vdW-DF2": 2.76, "HSE06": 3.24}, {"member": "4.7 per nm², or 3/4 for each (1×1) cell of the unreconstructed face", "note": "Bonds cut: 3 Ge–Ge and 1 Ge–Cl. It had 1 of its 2 ligands, and took 1 from other atoms.", "r²SCAN+rVV10": 3.61, "RPBE": 1.9, "rev-vdW-DF2": 2.66, "HSE06": 3.13}, {"member": "6.3 per nm², or 1 for each (1×1) cell of the unreconstructed face", "note": "Bonds cut: 3 Ge–Ge and 1 Ge–Cl. It had 1 of its 2 ligands, and took 1 from other atoms. With the rest in its lowest known form it would be 3.43 eV in r²SCAN+rVV10. Its own record lists a doubt.", "r²SCAN+rVV10": 3.69, "RPBE": 1.76, "rev-vdW-DF2": 2.63, "HSE06": 3.2}, {"member": "7.8 per nm², or 5/4 for each (1×1) cell of the unreconstructed face", "note": "Bonds cut: 1 Ge–Ge and 1 Ge–Cl. It had 2 of its 2 ligands already.", "r²SCAN+rVV10": 1.01, "RPBE": -0.15, "rev-vdW-DF2": 0.65, "HSE06": 0.49}, {"member": "9.4 per nm², or 3/2 for each (1×1) cell of the unreconstructed face", "note": "Bonds cut: 2 Ge–Ge. It had 2 of its 2 ligands already.", "r²SCAN+rVV10": 1.05, "RPBE": -0.66, "rev-vdW-DF2": 0.61, "HSE06": 0.32}, {"member": "12.5 per nm², or 2 for each (1×1) cell of the unreconstructed face", "note": "Bonds cut: 2 Ge–Ge. It had 2 of its 2 ligands already. Its own record lists a doubt.", "r²SCAN+rVV10": 1.84, "RPBE": 0.54, "rev-vdW-DF2": 1.35, "HSE06": 1.3}], "agreement": {"margin": 0.03, "all methods": {"on_each_member's_sign": {"agree": 5, "disagree": 2}, "on_each_pair's_order": {"agree": 18, "disagree": 2, "too_close_to_tell": 1}}, "RPBE against r²SCAN+rVV10": {"on_each_member's_sign": {"agree": 5, "disagree": 2}, "on_each_pair's_order": {"agree": 18, "disagree": 2, "too_close_to_tell": 1}, "mean_difference": -1.58, "mean_absolute_difference_as_percent_of_the_mean_size": 59.1, "mean_absolute_difference_in_changes_between_members_as_percent_of_their_mean_size": 20.6}, "rev-vdW-DF2 against r²SCAN+rVV10": {"on_each_member's_sign": {"agree": 7, "disagree": 0}, "on_each_pair's_order": {"agree": 18, "disagree": 1, "too_close_to_tell": 2}, "mean_difference": -0.739, "mean_absolute_difference_as_percent_of_the_mean_size": 27.6, "mean_absolute_difference_in_changes_between_members_as_percent_of_their_mean_size": 22.9}, "HSE06 against r²SCAN+rVV10": {"on_each_member's_sign": {"agree": 7, "disagree": 0}, "on_each_pair's_order": {"agree": 19, "disagree": 1, "too_close_to_tell": 1}, "mean_difference": -0.509, "mean_absolute_difference_as_percent_of_the_mean_size": 19.0, "mean_absolute_difference_in_changes_between_members_as_percent_of_their_mean_size": 8.6}}}, {"quantity": "the energy to take off GeCl₄(g), in eV", "methods_and_checks": ["r²SCAN+rVV10. Each value is one local removal from the lowest structure that a search found, with ligands from within 5 Å. What stays behind was only relaxed, so a value is an upper bound, and can jump by several eV between members with the atom that was within reach and how well its hole heals. All the methods share those structures, so their agreement doesn't make such a jump a trend in etching. None has been checked against a measurement. RPBE, rev-vdW-DF2 and HSE06 are single points on the r²SCAN+rVV10 structures and lattice, and of those only rev-vdW-DF2 has dispersion. The cell keeps the untreated lattice, so a modified layer can be strained. Energies have no zero-point, thermal or spin–orbit terms, and none is a barrier."], "members": [{"member": "4.7 per nm², or 3/4 for each (1×1) cell of the unreconstructed face", "note": "Bonds cut: 3 Ge–Ge and 3 Ge–Cl. It had 1 of its 4 ligands, and took 3 from other atoms. With the rest in its lowest known form it would be 4.71 eV in r²SCAN+rVV10.", "r²SCAN+rVV10": 4.88, "RPBE": 3.19, "rev-vdW-DF2": 4.06, "HSE06": 4.27}, {"member": "6.3 per nm², or 1 for each (1×1) cell of the unreconstructed face", "note": "Bonds cut: 3 Ge–Ge and 3 Ge–Cl. It had 1 of its 4 ligands, and took 3 from other atoms. Its own record lists a doubt.", "r²SCAN+rVV10": 4.59, "RPBE": 2.58, "rev-vdW-DF2": 3.66, "HSE06": 3.91}, {"member": "7.8 per nm², or 5/4 for each (1×1) cell of the unreconstructed face", "note": "Bonds cut: 1 Ge–Ge and 1 Ge–Cl. It had 3 of its 4 ligands, and took 1 from other atoms.", "r²SCAN+rVV10": 1.96, "RPBE": 0.55, "rev-vdW-DF2": 1.6, "HSE06": 1.25}, {"member": "9.4 per nm², or 3/2 for each (1×1) cell of the unreconstructed face", "note": "Bonds cut: 2 Ge–Ge and 2 Ge–Cl. It had 2 of its 4 ligands, and took 2 from other atoms. With the rest in its lowest known form it would be 0.80 eV in r²SCAN+rVV10.", "r²SCAN+rVV10": 1.49, "RPBE": -0.49, "rev-vdW-DF2": 1.12, "HSE06": 0.54}, {"member": "12.5 per nm², or 2 for each (1×1) cell of the unreconstructed face", "note": "Bonds cut: 2 Ge–Cl and 2 Ge–Ge. It had 2 of its 4 ligands, and took 2 from other atoms. Its own record lists a doubt.", "r²SCAN+rVV10": 2.18, "RPBE": 0.35, "rev-vdW-DF2": 1.78, "HSE06": 1.27}], "agreement": {"margin": 0.03, "all methods": {"on_each_member's_sign": {"agree": 4, "disagree": 1}, "on_each_pair's_order": {"agree": 9, "disagree": 1}}, "RPBE against r²SCAN+rVV10": {"on_each_member's_sign": {"agree": 4, "disagree": 1}, "on_each_pair's_order": {"agree": 9, "disagree": 1}, "mean_difference": -1.78, "mean_absolute_difference_as_percent_of_the_mean_size": 59.1, "mean_absolute_difference_in_changes_between_members_as_percent_of_their_mean_size": 15.8}, "rev-vdW-DF2 against r²SCAN+rVV10": {"on_each_member's_sign": {"agree": 5, "disagree": 0}, "on_each_pair's_order": {"agree": 10, "disagree": 0}, "mean_difference": -0.576, "mean_absolute_difference_as_percent_of_the_mean_size": 19.1, "mean_absolute_difference_in_changes_between_members_as_percent_of_their_mean_size": 16.9}, "HSE06 against r²SCAN+rVV10": {"on_each_member's_sign": {"agree": 5, "disagree": 0}, "on_each_pair's_order": {"agree": 9, "disagree": 0, "too_close_to_tell": 1}, "mean_difference": -0.772, "mean_absolute_difference_as_percent_of_the_mean_size": 25.6, "mean_absolute_difference_in_changes_between_members_as_percent_of_their_mean_size": 9.7}}}]}